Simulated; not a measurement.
{"formula": "Ca3Au2Bi2", "space_group": "Cmmm", "property": "optical response and colour of a metal", "method": {"name": "r²SCAN+rVV10", "program": "dft", "known_error": "In our tests on 21 metals, its reflectance near 633 nm missed the measured one by 4 percentage points in the median, but by 19 to 28 in copper, TiN and AuAl₂, and in an earlier test by 38 in VN."}, "notes": ["The spectrum is that of independent particles, without local fields or spin–orbit coupling. The free electrons' damping isn't calculated, but taken as 0.1 eV. The transitions between bands are smeared by 0.1 eV, and their lifetimes, which would smooth peaks and dips, are left out.", "A reflectance is a flat surface's at normal incidence, and the colour is that of its mirror reflection in daylight. They and ε are means over polarisations. The film is free-standing and has that mean ε, and the sunlight is AM1.5G. The sphere is far smaller than the wavelength, and a value for a range is a mean over photon energy. The dip is the lowest clear local minimum from 390 to 750 nm, and its place is only rough.", "r²SCAN+rVV10 puts the filled d bands of Au too high, so any transitions from them begin too low, in a true metal by some tenths of an eV.", "The lowest plasmon is taken as the first energy at which ε₁ rises through zero with an ε₂ under 2, or under 5 if that zero is sharp. The strongest peak of energy loss can lie far higher."], "values": {"unscreened_plasma_energy_of_free_electrons_eV": 4.97, "least_unscreened_plasma_energy_over_polarisations_eV": 3.54, "polarisation_of_plasmon_and_onset": "along c", "lowest_plasmon_eV": 2.57, "interband_onset_eV": null, "width_of_clear_window_above_plasmon_eV": 0.0, "reflectance_percent": {"450 nm": 40, "550 nm": 52, "633 nm": 56, "650 nm": 56}, "permittivity_at_633_nm": {"ε1": 3.5, "ε2": 12}, "dip_in_reflectance": {"wavelength_nm": 460, "reflectance_percent": 40}, "interband_ε2": {"0.5 eV": 29, "0.75 eV": 11, "1 eV": 7.6, "1.25 eV": 7.7, "1.5 eV": 10, "2 eV": 12, "3 eV": 10, "5 eV": 5.8}, "colour_CIELAB": {"L*": 77, "a*": 0, "b*": 12, "C*": 12}, "sunlight_absorbed_by_an_opaque_piece_percent": 43, "daylight_through_a_10_nm_film_percent": 32, "width_of_hyperbolic_range_eV": 0.46, "absorption_of_a_small_sphere_in_water_um2_per_um3": {"400 to 700 nm": 22, "700 to 1350 nm": 5.7}, "mean_interband_ε2_from_800_to_2500_nm": 11}, "structure": {"cell": {"a": 4.47, "b": 22.611, "c": 3.651}, "sites": [["Ca", "2a", 0, 0, 0], ["Ca", "4i", 0, 0.1702, 0], ["Au", "4j", 0, 0.2856, 0.5], ["Bi", "4j", 0, 0.4166, 0.5]], "relaxed_in": "r²SCAN+rVV10", "starting_structure": "a calculated one from the Alexandria database"}, "ground_state": {"method": "r²SCAN+rVV10", "program": "dft", "energy_above_hull_meV_per_atom": 31, "magnetic_order": "none"}, "notes_on_the_results": {"notes": ["The free electrons' plasma energy is 4.97 eV (3.6 along a, 3.5 along b and 7.0 along c). The plasmon is given for light polarised along c, where the crystal conducts best. With the transitions between bands, the lowest plasmon lies at 2.57 eV, where that polarisation's ε₁ rises through zero and ε₂, with the free electrons' part, is 2.1. With such a loss a zero counts only if its width is under a fifth of its energy, and this one's width is 0.35 eV. By axis, the lowest plasmons are: none under 8 eV (a zero at 0.99 eV is too damped) along a, none under 8 eV (a zero at 0.98 eV is too damped) along b and 2.57 eV along c.", "Up to 8 eV, the mean ε₂ of the transitions between bands has a local peak of 16 at 2.4 eV. For light polarised along c, the ε₂ of the transitions between bands is already over 1 at 0.3 eV, the lowest energy that is looked at, so no onset is given. It is over 1 at the plasmon, so no clear window, in which it would stay under 1, opens there.", "At 633 nm, by axis, ε is 11 + 12i along a, 6.7 + 21i along b and −7.2 + 3.2i along c. Depending on the polarisation, it reflects 41% along a, 50% along b and 77% along c, a contrast of 36 points.", "Between 0.5 and 5 eV, a small sphere of it in water absorbs with its most prominent peak at 2.28 eV, where its cross-section for each volume is 43 μm² per μm³ and ε is −3.4 + 2.2i for the polarisation that absorbs most. By 5 eV that cross-section has risen further, to 88. The sphere's plasmon needs ε₁ near −3.5 and a small ε₂.", "From 1.46 eV to 1.92 eV the crystal is hyperbolic: ε₁ is negative for one polarisation and positive for another, and in both larger in size than ε₂. The loss matters least at 1.72 eV, where ε is 10 + 5.8i along a, 7.3 + 22i along b and −11 + 3.2i along c. Its lower end is set by the positive ε₁, and just beyond it ε is 5.2 + 5.4i along a. Its upper end is set by the positive ε₁, and just beyond it ε is 12 + 12i along a."]}, "run_times": {"this_property": ["r²SCAN+rVV10 single point with independent-particle optics (7 atoms, 320 k-points, 67 empty bands, k·p interpolation between the k-points): 25 min on 4 vCPUs (AMD EPYC)."]}}